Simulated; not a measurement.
{"formula": "Mg2Al3TiS8", "space_group": "R-3m", "property": "phonon spectrum", "method": {"name": "harmonic phonons by finite displacements in r²SCAN", "program": "The DFT code for the forces and phonopy 4.13 for the interpolation, with our own scripts for the force constants and sums", "known_error": "In our tests of r²SCAN on magnetic insulators, mostly with a U, the highest optical frequency at Γ, without any longitudinal shift, was typically 1% from the measured one and at worst 35% (17 crystals), and the entropy, which lacks the spins' part, up to 22% too low (4)."}, "notes": ["The force constants are from frozen waves at 6 distinct wavevectors, on a superlattice that is at least 14 Å across.", "Its magnetic state has less symmetry than its space group, as has any distortion that comes with it, which can split modes, and where it makes two kinds of one named point, the softer is listed.", "The LO–TO splitting is from Born charges and ε∞ found by perturbation theory with PBEsol+U, on the crystal as relaxed in PBEsol+U, with a U of 4 eV on Ti, so the longitudinal modes and the highest frequency are less sure than the rest.", "The optical frequencies at Γ are without the shift of the longitudinal modes.", "The sums over the modes are given whether or not the crystal survives to each temperature, and leave out anharmonicity, thermal expansion and the spins' part.", "An instability between the calculated wavevectors could be missed, as could a weak one to a uniform strain.", "The Debye temperature is that of a Debye spectrum with the same mean frequency, and can lie far from the usual one, which rests on the sound waves.", "The dispersion's lines are in the reciprocal axes of the conventional cell, and run from Γ up to the wave that doubles the primitive cell. A point with * is interpolated, which is least sure for the lowest branches, and can make a real mode imaginary. At ζ = 0 the longitudinal modes have their shift for that direction. The moments make some equivalent directions unlike. Each line is only one of those, and its indices don't say which.", "Wavevectors q are in the reciprocal axes of the conventional cell.", "The remaining notes are on the crystal's structure and ground state.", "r²SCAN can choose the wrong magnetic order, or give one to a crystal that really has none."], "caution": "The crystal's structure or ground state is in some doubt; see the notes after the results.", "structure": {"cell": {"a": 7.232, "c": 17.81}, "sites": [["Mg", "6c", 0, 0, 0.3745], ["Al", "9d", 0.5, 0, 0.5], ["Ti", "3a", 0, 0, 0], ["S", "6c", 0, 0, 0.2376], ["S", "18h", 0.1532, 0.8468, 0.0894]], "relaxed_in": "r²SCAN", "starting_structure": "a calculated one from the Materials Project"}, "values": {"has_imaginary_modes": false, "highest_frequency_cm-1": 455, "optical_frequencies_at_gamma_cm-1": [125, 130, 133, 134, 136, 149, 150, 174, 174, 179, 181, 187, 188, 194, 221, 225, 260, 266, 275, 284, 286, 293, 295, 297, 301, 302, 310, 343, 356, 358, 362, 371, 378, 385, 395, 399, 399, 407, 413], "highest_longitudinal_frequency_at_gamma_cm-1": 455, "frequencies_at_zone_boundary_cm-1": {"q = (0, 0, 3/2)": [29, 77, 98, 99, 131, 158, 170, 171, 172, 175, 178, 188, 188, 197, 201, 217, 221, 231, 250, 258, 260, 261, 266, 282, 286, 288, 292, 293, 294, 304, 305, 311, 344, 373, 373, 378, 381, 384, 386, 415, 424, 451], "q = (1/2, 0, 1/2)": [71, 72, 112, 114, 119, 149, 151, 152, 175, 177, 179, 191, 198, 204, 215, 219, 226, 234, 245, 247, 256, 263, 275, 288, 288, 294, 295, 298, 301, 309, 320, 327, 327, 361, 370, 373, 375, 377, 394, 414, 438, 447], "q = (0, 1/2, 1)": [91, 96, 110, 114, 143, 145, 158, 169, 172, 177, 187, 188, 192, 198, 215, 221, 224, 232, 244, 259, 260, 261, 262, 268, 272, 279, 282, 292, 295, 298, 341, 356, 363, 364, 366, 373, 376, 377, 378, 386, 426, 432]}, "dispersion_cm-1": {"(ζ, 0, 0)": {"ζ = 0": [0, 0, 0, 125, 130, 133, 134, 136, 149, 150, 174, 174, 179, 181, 187, 188, 194, 221, 225, 261, 266, 275, 284, 286, 293, 295, 300, 302, 309, 340, 343, 358, 361, 371, 378, 379, 385, 395, 399, 406, 413, 449], "ζ = 3/4*": [64, 93, 110, 115, 129, 135, 152, 156, 165, 170, 182, 191, 193, 201, 207, 218, 225, 229, 248, 250, 251, 262, 272, 277, 283, 288, 292, 294, 305, 318, 322, 322, 342, 353, 379, 380, 384, 388, 392, 413, 421, 434], "ζ = 3/2": [93, 103, 112, 116, 147, 153, 156, 167, 169, 180, 186, 191, 197, 202, 209, 225, 227, 234, 236, 258, 260, 265, 269, 270, 272, 283, 285, 290, 300, 307, 341, 345, 355, 358, 368, 376, 376, 380, 382, 385, 425, 429]}, "(ζ, ζ, 0)": {"ζ = 0": [0, 0, 0, 125, 130, 133, 134, 136, 149, 150, 174, 174, 179, 181, 187, 188, 194, 221, 225, 263, 266, 275, 284, 286, 293, 295, 298, 302, 307, 341, 345, 358, 359, 371, 378, 378, 385, 395, 399, 404, 413, 453], "ζ = 1/3*": [76, 110, 117, 124, 133, 136, 149, 155, 171, 176, 198, 202, 205, 207, 214, 223, 226, 231, 232, 233, 261, 269, 272, 275, 278, 288, 292, 297, 305, 311, 315, 325, 353, 355, 367, 373, 379, 388, 390, 405, 421, 435], "ζ = 1/2": [93, 103, 112, 116, 147, 153, 156, 167, 169, 180, 186, 191, 197, 202, 209, 225, 227, 234, 236, 258, 260, 265, 269, 270, 272, 283, 285, 290, 300, 307, 341, 345, 355, 358, 368, 376, 376, 380, 382, 385, 425, 429]}, "(0, 0, ζ)": {"ζ = 0": [0, 0, 0, 125, 130, 133, 134, 136, 149, 149, 174, 174, 179, 181, 187, 188, 194, 221, 225, 264, 266, 275, 286, 293, 295, 297, 298, 302, 310, 333, 343, 356, 362, 371, 376, 378, 385, 395, 399, 402, 409, 451], "ζ = 3/4*": [24, 48, 102, 111, 118, 132, 143, 155, 162, 170, 174, 175, 186, 187, 190, 202, 209, 235, 237, 263, 269, 271, 273, 283, 286, 290, 296, 298, 307, 308, 327, 342, 356, 368, 375, 385, 385, 389, 393, 406, 414, 451], "ζ = 3/2": [29, 77, 98, 99, 131, 158, 170, 171, 172, 175, 178, 188, 188, 197, 201, 217, 221, 231, 250, 258, 260, 261, 266, 282, 286, 288, 292, 293, 294, 304, 305, 311, 344, 373, 373, 378, 381, 384, 386, 415, 424, 451]}}, "density_of_states": {"bin_width_cm-1": 25, "percent_of_modes": [0, 1, 1, 2, 5, 7, 7, 8, 8, 7, 8, 12, 6, 4, 6, 10, 4, 3, 0]}, "mean_frequency_cm-1": 257, "mean_frequency_by_element_cm-1": {"Mg": 269, "Al": 265, "Ti": 214, "S": 257}, "debye_temperature_of_the_mean_frequency_K": 494, "widest_gap_cm-1": 0, "zero_point_energy_meV_per_atom": 47.9, "vibrational_free_energy_meV_per_atom": {"50 K": 48, "100 K": 46, "200 K": 35, "298 K": 15, "600 K": -86, "1000 K": -278}, "vibrational_entropy_J_per_K_mol_atoms": {"50 K": 1.1, "100 K": 5.3, "200 K": 15.4, "298 K": 23.5, "600 K": 39.6, "1000 K": 52.1}, "isochoric_heat_capacity_J_per_K_mol_atoms": {"50 K": 2.9, "100 K": 10.0, "200 K": 18.6, "298 K": 21.7, "600 K": 24.1, "1000 K": 24.6}, "isochoric_specific_heat_at_298_K_J_per_g_K": 0.7, "mean_on_site_force_constant_N_per_m": {"Mg": 118, "Al": 126, "Ti": 158, "S": 142}, "rms_displacement_along_one_axis_at_298_K_Å": {"Mg": 0.096, "Al": 0.095, "Ti": 0.092, "S": 0.09}, "rms_displacement_along_one_axis_at_0_K_Å": {"Mg": 0.056, "Al": 0.054, "Ti": 0.046, "S": 0.05}, "rms_displacement_by_axis_at_298_K_Å": {"Mg": {"c": 0.097, "perpendicular to c": 0.096}, "Al": {"c": 0.096, "perpendicular to c": 0.095}, "Ti": {"c": 0.084, "perpendicular to c": 0.095}, "S": {"c": 0.089, "perpendicular to c": 0.09}}}, "ground_state": {"method": "r²SCAN", "program": "dft", "energy_above_hull_meV_per_atom": 48, "magnetic_order": "antiferromagnetic"}, "notes_on_the_results": {"notes": ["The zone's boundary is listed only where a wave doubles the cell. The softest mode there has 68% of its kinetic energy on S and 30% on Al, and moves the atoms mostly perpendicular to c.", "The spectrum has no gap wider than 6 cm⁻¹.", "The forces are those of its calculated antiferromagnetic order at 0 K.", "The remaining notes are on the crystal's structure and ground state.", "In its magnetic order, a distortion strains the crystal by up to 0.5% and shifts atoms by up to 0.03 Å, which is averaged out in the structure that is given.", "Without a U, the gap in r²SCAN of a compound with moments on an open d shell can be several times too narrow."]}, "run_times": {"this_property": ["r²SCAN single point, 120 runs (spin-polarised): from 44 s (28 atoms, 108 k-points) to 3.1 min (56 atoms, 54 k-points) on 16 vCPUs (AMD EPYC), summing to 3.9 h.", "PBEsol+U single point, 2 runs (28 atoms, 24 k-points, spin-polarised): 21 to 22 s each on 4 vCPUs (AMD EPYC).", "PBEsol+U single point (28 atoms, 72 k-points, spin-polarised): 16 s on 16 vCPUs (AMD EPYC).", "PBEsol+U search for the lowest filling of the orbitals (28 atoms, 4 k-points, spin-polarised, light settings): 77 s on 4 vCPUs (AMD EPYC).", "PBEsol+U relaxation (28 atoms, 24 k-points, spin-polarised, 5 steps): 15 s on 16 vCPUs (AMD EPYC).", "PBEsol+U single point with band energies, 2 runs (28 atoms, 72 k-points, spin-polarised): 15 s (bands at 5 k-points) and 22 s (bands at 53 k-points) on 16 vCPUs (AMD EPYC).", "PBEsol+U DFPT permittivity and Born charges with their ground state (28 atoms, 36 k-points, further k-points of its own for the field's response, spin-polarised): 2.4 min on 16 vCPUs (AMD EPYC).", "phonopy, phonon spectrum and thermal properties from given force constants (14 atoms): 5 s on 4 vCPUs (AMD EPYC).", "phonopy, phonon density of states from given force constants (14 atoms): 4 s on 4 vCPUs (AMD EPYC).", "phonopy, phonon dispersion from given force constants (14 atoms): 2 s on 4 vCPUs (AMD EPYC).", "Together these used 63 vCPU-hours."]}}